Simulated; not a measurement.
{"formula": "Sr2Au4ZnGa3", "space_group": "P-4m2", "property": "plasma frequency and Fermi velocity", "method": {"name": "r²SCAN", "program": "The DFT code and BoltzTraP2 26.3.1", "known_error": "In our tests on 28 metals, its plasma frequencies missed the measured ones by 13% in the median and were mostly too high, most of all in the magnets Fe and FeSn, at 1.7 and 2.6 times the measured."}, "notes": ["BoltzTraP2 interpolated the bands from 605 irreducible k-points. The sums over the Fermi surface are at 300 K, without spin–orbit coupling. The plasma frequency is Drude's, unscreened. All electrons are taken to have one mean free path λ, which isn't calculated. Correlations that make electrons heavier are left out."], "values": {"plasma_frequency_eV": 4.93, "rms_fermi_velocity_1e5_m_per_s": 6.57, "resistivity_times_mean_free_path_1e-16_ohm_m2": 14.1, "lowest_plasma_frequency_eV": 4.28, "highest_plasma_frequency_eV": 5.23, "resistivity_times_mean_free_path_along_best_axis_1e-16_ohm_m2": 12.1, "resistivity_times_mean_free_path_along_worst_axis_1e-16_ohm_m2": 21.5}, "structure": {"cell": {"a": 4.538, "c": 10.364}, "sites": [["Sr", "2g", 0, 0.5, 0.2507], ["Au", "1a", 0, 0, 0], ["Au", "1b", 0.5, 0.5, 0], ["Au", "2g", 0, 0.5, 0.6263], ["Zn", "1c", 0.5, 0.5, 0.5], ["Ga", "1d", 0, 0, 0.5], ["Ga", "2g", 0, 0.5, 0.874]], "relaxed_in": "r²SCAN", "starting_structure": "a calculated one from the Alexandria database"}, "ground_state": {"method": "r²SCAN", "program": "dft", "energy_above_hull_meV_per_atom": 0, "magnetic_order": "none"}, "notes_on_the_results": {"notes": ["The plasma frequency is 5.23 eV in the ab plane and 4.28 along c, with a root mean square of 4.93. On their own k-mesh, these sums have 0.46 states per eV and atom at the Fermi level.", "The resistivity times λ is 12.1 × 10⁻¹⁶ Ω m² in the ab plane and 21.5 along c, with a harmonic mean of 14.1."]}, "run_times": {"this_property": ["r²SCAN single point with band energies (10 atoms, 216 k-points, bands at 50 k-points): 37 s on 4 vCPUs (AMD EPYC).", "r²SCAN single point with band energies, 6 runs (10 atoms, 216 k-points): from 18 s (bands at 105 k-points) to 49 s (bands at 320 k-points) on 16 vCPUs (AMD EPYC), summing to 3.2 min.", "BoltzTraP2, band interpolation and Boltzmann transport, 4 runs (10 atoms, 8 bands): from 6 s (50 irreducible k-points) to 10 s (605 irreducible k-points) on 4 vCPUs (AMD EPYC), summing to 29 s.", "Together these used 56 vCPU-minutes."]}}